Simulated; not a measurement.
{"formula": "Y3Al5O12", "space_group": "Ia-3d", "property": "sound speeds, the Debye temperature, and rough estimates of the thermal conductivity", "method": {"name": "Christoffel's equation for sound, starting from the crystal as relaxed in r²SCAN", "program": "VASP 6.6.1", "run_in": "r²SCAN", "by_quantity": ["Debye temperature, longitudinal speed of sound, transverse speed of sound: r²SCAN, from the elastic constants"], "in_general": "The elastic constants, from strained cells in the ground state's own method, give the speeds and the Debye temperature. Cahill's model gives the conductivity of a glass, and Slack's formula a rough one for the crystal, with no scattering calculated and the anharmonicity guessed from Poisson's ratio. In our test on 51 measured crystals, with r²SCAN's elastic constants, Slack's was typically off by a factor of 2.6, either way. The ground state's own program gives the stresses. Our own scripts fit the elastic constants to them, and apply the published formulas."}, "structure": {"cell": {"a": 12.009}, "sites": [["Y", "24c", 0.125, 0, 0.25], ["Al", "16a", 0, 0, 0], ["Al", "24d", 0.375, 0, 0.25], ["O", "96h", 0.0307, 0.0503, 0.6489]], "relaxed_in": "r²SCAN", "starting_structure": "a measured one from the Crystallography Open Database"}, "values": {"longitudinal_sound_speed_of_a_polycrystal_in_km/s": 8.64, "shear_sound_speed_of_a_polycrystal_in_km/s": 5.0, "Debye_mean_of_the_sound_speeds_in_km/s": 5.55, "highest_sound_speed_in_any_direction_in_km/s": 8.66, "lowest_sound_speed_in_any_direction_in_km/s": 4.96, "acoustic_impedance_of_a_polycrystal_in_MRayl": 39.4, "Debye_temperature_from_the_elastic_constants_in_K": 747, "least_lattice_thermal_conductivity_at_300_K_by_Cahill's_model_in_W/(m_K)": 1.51, "lattice_thermal_conductivity_at_300_K_by_Slack's_formula_in_W/(m_K)": 7.1}, "notes_on_the_results": {"notes": ["Sound, from the elastic constants by VASP's r²SCAN: in a polycrystal 8.64 km/s lengthwise and 5.00 in shear, from a bulk modulus of 188 GPa, a shear modulus of 114 GPa and a density of 4.55 g/cm³. Its acoustic impedance is 39.4 MRayl.", "The three waves' speeds in km/s are 8.61, 5.03 and 5.03 along a. Over all directions they range from 4.96 to 8.66.", "Debye temperature: 747 K, from a mean speed of 5.55 km/s, which is over the single crystal's directions and weights the slowest waves most.", "Cahill's model gives 1.51 W/(m K) at 300 K for the conductivity that its lattice would have as a glass, which is roughly the least that it could have.", "Slack's formula gives 7.1 W/(m K) at 300 K, for 80 atoms in the primitive cell and a Grüneisen parameter of 1.49, which is only guessed from Poisson's ratio, 0.25. No scattering of phonons was calculated."]}, "run_times": {"this_calculation": ["The learned potential PET-OMat, finite-difference Hessian to precondition DFT's relaxation, 2 runs (80 atoms): 35 s each on 4 vCPUs (AMD EPYC).", "VASP, r²SCAN relaxation in a fixed cell for the elastic constants, 2 runs (80 atoms, 3×3×3 k-mesh, 3 steps): 32 to 47 min each on 32 vCPUs.", "Together these used 42 vCPU-hours."]}}